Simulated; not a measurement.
{"formula": "InAlF4", "space_group": "C2/c", "property": "effective masses", "method": {"name": "r²SCAN without spin–orbit coupling or phonons, as the bare bands' conductivity masses, averaged over each edge's carriers at 300 K", "program": "The DFT code and BoltzTraP2 26.3.1", "known_error": "In our tests against HSE06 with spin–orbit coupling, r²SCAN's mean masses were 8% off for the electrons of 12 semiconductors and 13% off for the holes of nine, which were mostly too light."}, "notes": ["A carrier's mass is the harmonic mean over directions.", "The distance to the next band is the least at one k-point, among the states within 0.1 eV of the edge.", "Spin–orbit coupling on its heavy atoms can change the masses markedly.", "Values are capped at 50 mₑ. A heavier mass is only rough, and the interpolation's noise can make it far too light.", "Coordinates of k are in the reciprocal axes of the conventional cell.", "The remaining notes are on the crystal's structure and ground state.", "The gap of a halide in r²SCAN is typically 25 to 35% too narrow, by our tests."], "structure": {"cell": {"a": 13.576, "b": 4.956, "c": 5.133, "beta": 111.31}, "sites": [["In", "4e", 0, 0.2401, 0.25], ["Al", "4c", 0.25, 0.25, 0], ["F", "8f", 0.1158, 0.3527, 0.8809], ["F", "8f", 0.219, 0.0267, 0.6956]], "relaxed_in": "r²SCAN", "starting_structure": "a calculated one from the Alexandria database"}, "values": {"electron_mass_mₑ": 0.82, "electron_masses_by_direction_mₑ": {"along c": 0.46, "along b": 0.68, "normal to the bc plane": 32}, "electron_density_of_states_mass_mₑ": 3.5, "effective_density_of_conduction_states_at_300_K_per_cm3": 1.6e+20, "conduction_bottom_at": "near k = (0.42, 0.51, −0.39)", "distance_to_the_next_conduction_band_eV": 0.12, "hole_mass_mₑ": 1.2, "hole_masses_by_direction_mₑ": {"along c": 0.58, "along b": 1.4, "normal to the bc plane": "over 50"}, "hole_density_of_states_mass_mₑ": 2.6, "effective_density_of_valence_states_at_300_K_per_cm3": 1e+20, "valence_top_at": "zone-boundary point k = (1, 0, 0)", "distance_to_the_next_valence_band_eV": 2.05}, "ground_state": {"method": "r²SCAN", "program": "dft", "energy_above_hull_meV_per_atom": 22, "magnetic_order": "none"}, "notes_on_the_results": {"notes": ["Holes, whose edge lies at the zone-boundary point k = (1, 0, 0): 0.58 mₑ along c, 1.38 along b and 72 normal to the bc plane, with a harmonic mean of 1.21. Their density-of-states mass, with all bands and valleys, is 2.58 mₑ. At the edge's own wavevector, the next band lies 2.19 eV lower. Among the states within 0.1 eV of the edge, that vertical distance falls to about 2.05 eV."]}, "run_times": {"this_property": ["r²SCAN single point with band energies, 2 runs (12 atoms, 60 k-points): 9 s (bands at 1 k-point) and 12 s (bands at 94 k-points) on 4 vCPUs (AMD EPYC).", "r²SCAN single point with band energies, 4 runs (12 atoms, 60 k-points): from 9 s (bands at 261 k-points) to 14 s (bands at 320 k-points) on 16 vCPUs (AMD EPYC), summing to 45 s.", "BoltzTraP2, band interpolation and Boltzmann transport (12 atoms, 3 bands, 601 irreducible k-points): 5 s on 4 vCPUs (Intel Xeon).", "Together these used 14 vCPU-minutes."]}}